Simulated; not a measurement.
{"formula": "ZrV2", "space_group": "P6_3/mmc", "property": "Bader charges", "method": {"name": "r²SCAN, with Bader's analysis of the density", "program": "our DFT code", "known_error": "In our tests on over 100 crystals, our DFT code's and VASP's mean charges of an element differed by 0.01 e in the median, and by about 0.3 e at most, in perchlorates, where our DFT code's match a calculation with all the electrons."}, "notes": ["Sites are numbered by element in the order of the structure's list, and are given only where an element's atoms differ by 0.05 e or more.", "A Bader charge is not an oxidation state: in a salt it's usually smaller, and in an alloy it also counts how the atoms share the space.", "Our own script averages the atoms' charges, and gives any maximum of the density on a bond between two like atoms of a non-metal or metalloid to those atoms.", "Electrons between the atoms, as in an electride, count as an atom's unless the density has a maximum there.", "The remaining notes are on the crystal's structure and ground state.", "r²SCAN can give a metal moments that are too large, or that the real one lacks, and can choose the wrong order."], "caution": "The crystal's structure or ground state is in some doubt; see the notes after the results.", "structure": {"cell": {"a": 5.211, "c": 8.687}, "sites": [["Zr", "4f", "1/3", "2/3", 0.0649], ["V", "2a", 0, 0, 0], ["V", "6h", 0.8328, 0.6656, 0.25]], "relaxed_in": "r²SCAN", "starting_structure": "a calculated one from the Materials Project"}, "values": {"mean_charges_e": {"Zr": 1.0, "V": -0.5}, "charges_of_unlike_sites_e": {"V1": -0.45, "V2": -0.52}, "mean_basin_volumes_Å3": {"Zr": 16.6, "V": 17.2}}, "ground_state": {"method": "r²SCAN", "program": "our DFT code", "energy_above_hull_meV_per_atom": 48, "magnetic_order": "ferrimagnetic", "kind_of_order_is_decided_in_this_method": false}, "notes_on_the_results": {"notes": ["The remaining notes are on the crystal's structure and ground state.", "The magnetic order is undecided, since the lowest states are too close to rank with confidence."]}, "run_times": {"this_property": ["Our DFT code, r²SCAN single point with Bader charges (12 atoms, 600 k-points, spin-polarised): 30 s on 16 vCPUs (AMD EPYC)."]}}